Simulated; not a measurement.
{"formula": "GeClF3", "space_group": "P2_1", "property": "relaxed structure and formation energy", "method": {"name": "r²SCAN+rVV10", "program": "dft", "known_error": "On crystals of molecules or chains in our tests, it missed measured formation enthalpies by 0.07 eV per atom and volumes by 3% on average; but in 131 F-rich crystals, r²SCAN+rVV10, mostly without a U, made every volume smaller than the measured one, by 6% on average. Its competing phases and elements may have used any of our builds. Put on one zero, their energies agreed within 0.13 meV per atom in nine of ten, but about one magnetic run in fifty ended in another state."}, "notes": ["The hull is built from a list of measured and predicted phases of these elements, in the same method. Most of those were relaxed by a learned potential and then loosely by DFT, which in a few left the potential's cell as it was.", "The cohesive energy is relative to free atoms, and not to free molecules.", "A label such as F1 counts that element's sites, in the structure's order.", "The formation energy is relative to diamond Ge, Cl₂ molecules and F₂ molecules.", "Our list of phases has no other structure of this formula, so none was compared.", "In a crystal of molecules, the gap in r²SCAN+rVV10 was typically 35 to 45% narrower than by G₀W₀ in our tests."], "values": {"formation_energy_eV_per_atom": -2.195, "energy_above_hull_meV_per_atom": 26, "cohesive_energy_eV_per_atom": 3.8, "band_gap_eV": 5.2, "gap_is_direct": true, "least_direct_gap_eV": 5.2, "density_g_per_cm3": 3.06, "volume_Å3_per_atom": 17.93, "magnetic_order": "none", "dimensions_of_bonding": 0, "is_polar": true, "nearest_neighbours_Å": {"Ge–F": 1.69, "Ge–Cl": 2.08}, "neighbours": {"Ge": "3 F (1 at 1.69, 1 at 1.70 and 1 at 1.71 Å) and 1 Cl at 2.08 Å [GeF₃Cl tetrahedron, angles 106 to 114°]", "Cl": "1 Ge at 2.08 Å", "F1": "1 Ge at 1.71 Å", "F2": "1 Ge at 1.70 Å", "F3": "1 Ge at 1.69 Å"}, "lowest_mixture_of_other_formulas": [{"formula": "GeF4", "space_group": "Cmce", "share_of_atoms": 0.75, "formation_energy_eV_per_atom": -2.577, "structure_is_from": "our own calculations"}, {"formula": "GeCl4", "space_group": "P2_1/c", "share_of_atoms": 0.25, "formation_energy_eV_per_atom": -1.155, "structure_is_from": "the Materials Project"}], "energy_above_that_mixture_meV_per_atom": 26}, "structure": {"cell": {"a": 6.138, "b": 4.595, "c": 6.375, "beta": 94.27}, "sites": [["Ge", "2a", 0.231, 0, 0.2772], ["Cl", "2a", 0.0955, 0.6207, 0.7788], ["F", "2a", 0.2443, 0.6291, 0.281], ["F", "2a", 0.3402, 0.1131, 0.5157], ["F", "2a", 0.394, 0.1105, 0.0896]], "relaxed_in": "r²SCAN+rVV10", "before_relaxation": {"source": "a calculated one from the Alexandria database", "space_group": "P2_1", "cell": {"a": 6.218, "b": 5.011, "c": 7.355, "beta": 92.94}, "sites": [["Ge", "2a", 0.2091, 0, 0.2808], ["Cl", "2a", 0.1055, 0.6124, 0.8012], ["F", "2a", 0.2302, 0.6567, 0.294], ["F", "2a", 0.2864, 0.1198, 0.4937], ["F", "2a", 0.3948, 0.1035, 0.1301]]}}, "notes_on_the_results": {"notes": ["DFT reaches this structure both by itself and after a learned potential has taken the relaxation's first steps. No distortion of lower symmetry was looked for, except any that an order of spins or orbitals brings, so the crystal may be unstable against one.", "The strongest bonds, judged by their lengths, form separate GeClF₃ groups, and the shortest contact between those is F–F at 2.77 Å.", "The GeF₄ in the mixture lies 25 meV per atom below a measured form, which is in space group I-43m (COD 1530188).", "No moments survive from a start with parallel spins.", "The band gap is direct, at Γ. The valence bands are as high at the zone-boundary point k = (0.5, 0, 0), to within 0.01 eV. Here k is in the reciprocal axes of the conventional cell."]}, "run_times": {"relaxation_and_ground_state": ["The learned potential PET-MAD, first guess at the structure, which DFT may not use (10 atoms): 13 s on 4 vCPUs (AMD EPYC).", "r²SCAN+rVV10 single point, 2 runs (10 atoms, 48 k-points, spin-polarised): 23 to 59 s each on 4 vCPUs (Intel Xeon).", "r²SCAN+rVV10 relaxation, 3 runs (10 atoms): from 7 s (54 k-points, 2 steps) to 18 s (48 k-points, 10 steps) on 16 vCPUs (Intel Xeon), summing to 39 s.", "r²SCAN+rVV10 relaxation, 2 runs (10 atoms, 7 steps): 15 s (32 k-points) and 44 s (36 k-points) on 4 vCPUs (Intel Xeon).", "r²SCAN+rVV10 single point with band energies (10 atoms, 54 k-points, bands at 128 k-points): 11 s on 16 vCPUs (Intel Xeon).", "r²SCAN+rVV10 single point with band energies (10 atoms, 54 k-points, bands at 15 k-points): 9 s on 4 vCPUs (Intel Xeon).", "Together these used 24 vCPU-minutes."]}}